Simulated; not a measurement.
{"formula": "Sc3NbSn2C2", "space_group": "P3m1", "property": "electric field gradients and quadrupole couplings", "method": {"name": "r²SCAN", "program": "dft", "known_error": "In our tests on 74 crystals, 83 quadrupole couplings of various elements lay typically 10% from the measured ones, and within 25% four times in five, though small ones can be far off."}, "notes": ["The gradients are for atoms at rest. Vzz is the tensor's principal value of largest size. A coupling is the size of eQVzz/h, for the isotope's tabulated quadrupole moment Q (Stone, IAEA, INDC(NDS)-0833, 2021). A site's number counts its element's sites in the structure's order.", "Spin–orbit coupling is left out, which can move the gradients at and beside Sn. In our tests it moved some heavy elements' by next to nothing, and Bi's in Bi₂Se₃ by over half."], "caution": "Some of these results are doubtful; see the notes after them.", "values": {"sites": {"Sc1": {"Vzz_1e21_V_per_m2": 1.26, "asymmetry": 0.0, "isotope": "45Sc", "quadrupole_coupling_size_MHz": 6.72, "highest_NQR_line_MHz": 1.44}, "Sc2": {"Vzz_1e21_V_per_m2": 1.38, "asymmetry": 0.0, "isotope": "45Sc", "quadrupole_coupling_size_MHz": 7.35, "highest_NQR_line_MHz": 1.57}, "Sc3": {"Vzz_1e21_V_per_m2": 2.05, "asymmetry": 0.0, "isotope": "45Sc", "quadrupole_coupling_size_MHz": 10.9, "highest_NQR_line_MHz": 2.34}, "Nb": {"Vzz_1e21_V_per_m2": 0.22, "asymmetry": 0.0, "Vzz_axis": "along c", "isotope": "93Nb", "quadrupole_coupling_size_MHz": 1.7, "highest_NQR_line_MHz": 0.283}, "Sn1": {"Vzz_1e21_V_per_m2": -32.7, "asymmetry": 0.0}, "Sn2": {"Vzz_1e21_V_per_m2": -35.5, "asymmetry": 0.0}, "C1": {"Vzz_1e21_V_per_m2": 0.67, "asymmetry": 0.0}, "C2": {"Vzz_1e21_V_per_m2": -0.14, "asymmetry": 0.0}}}, "structure": {"cell": {"a": 3.32, "c": 14.589}, "sites": [["Sc", "1a", 0, 0, 0], ["Sc", "1a", 0, 0, 0.34], ["Sc", "1b", "1/3", "2/3", 0.5062], ["Nb", "1b", "1/3", "2/3", 0.836], ["Sn", "1a", 0, 0, 0.6785], ["Sn", "1b", "1/3", "2/3", 0.1688], ["C", "1c", "2/3", "1/3", 0.4239], ["C", "1c", "2/3", "1/3", 0.9139]], "relaxed_in": "r²SCAN", "starting_structure": "a calculated one from the Open Quantum Materials Database"}, "ground_state": {"method": "r²SCAN", "program": "dft", "energy_above_hull_meV_per_atom": 37, "magnetic_order": "none"}, "notes_on_the_results": {"notes": ["At Nb, a coarser mesh of k-points changes the gradient by 11%.", "By Löwdin's projections, Nb's d orbitals hold 4.10 electrons, and dxy + dx²−y² − (dxz + dyz)/2 − dz² is −0.11, with z along the axis of Vzz. These counts move charge from anions to cations, so they compare only between sites with like neighbours, and to about 0.03 electron. A positive imbalance makes Vzz more positive, but uneven p orbitals, which aren't counted, often outweigh it.", "At Sc1, Sc2, Sc3, Sn1, Sn2, C1 and C2, a coarser mesh of k-points may change the gradient by up to a quarter, or by 0.04 × 10²¹ V/m² where it is small."]}, "run_times": {"this_property": ["r²SCAN single point with electric field gradients, 2 runs (8 atoms): 13 s (1,805 k-points) and 25 s (3,042 k-points) on 16 vCPUs (AMD EPYC).", "r²SCAN single point (8 atoms, 900 k-points): 30 s on 4 vCPUs (AMD EPYC).", "Together these used 12 vCPU-minutes."]}}